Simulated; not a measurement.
{"material": "Os on CdZnTe₂(110)", "family": "semiconductors under one contact", "design": {"semiconductor": "CdZnTe2", "face": "(110)", "contact": "Os"}, "name": "Os on CdZnTe₂(110)", "semiconductor": "CdZnTe2", "semiconductor_face": "(110)", "contact": "Os", "contact_structure": "hcp", "contact_space_group": "P6_3/mmc", "spin": "none, so any magnetic order is left out", "terminating_element": null, "segregated_element": null, "method": "Periodic cells of alternating semiconductor and contact, each with two interfaces and its own orientation of the contact, which takes the strain. The learned potential PET-MAD chose each cell's endings and arrangement. Our DFT code then relaxed all but the semiconductor's middle in r²SCAN (PAW, 480 eV). A barrier joins r²SCAN's Fermi level to the bulk's HSE06 band edges through the electrostatic potential in that middle, with spin–orbit coupling in the valence edge. It and the interface energy are means of the cell's two interfaces. The interface energy is against the bulk semiconductor and the strained contact, whose strain energy is the learned potential's, at the chemical potentials given, which are in the middle of any range that is left free, and against the pure element for any added atoms. That with no reservoir has each cell at the potentials that favour it least, of those that the two crystals allow with the difference between the two mixed elements held as given. A relaxation has settled once its forces are under 0.12 eV/Å and the next step promises under 0.03 eV, or once they are under 0.35 eV/Å and two steps have gained under 0.03 eV.", "check_against_measurements": {"summary": "The calculated electron barriers were compared with 84 published values, for cleanly laid metals and a few silicides on 16 semiconductors, and their difference between two semiconductors under one contact was 0.42 eV off (root mean square), or 0.38 eV without two partly finished cases. Diamond, SiC, GaN and ZnO were then set aside, as their barriers had been 0.6 to 1.2 eV off in separate checks of changing the contact, and on the other eleven it was 0.30 eV off, against 0.58 eV for predicting none, with barriers that were 0.16 eV too low on average, and nearly 0.4 eV on ZnS, ZnTe and CdTe. The difference between two contacts on one III–V crystal was worse than predicting none, and so was that between two nitrides or other such compounds on Si or Ge. On Ge, counting a later comparison, six of the seven contacts that were calculated under 0.35 eV measure 0.49 to 0.60. The ordered alloys, InAs, GaSb, AlSb, AlP, BP, BAs, BeTe, CdSe, the polar faces of CdS, compound contacts on any of these but Si and Ge, hole barriers, interface energies and the effect of changing the face are unchecked.", "properties": {"electron barrier": {"bar": "missed, with an error in a change of 0.42 eV, against a bar of 0.40 and 1.50 for predicting no change, once two partly finished cases are counted", "least_change_taken_as_resolved": "0.45 eV"}}, "failed": {"a barrier's change between two contacts on one III–V crystal": "an error in a change of 0.22 eV, against a bar of 0.40 and 0.17 for predicting no change", "a barrier's change between two nitrides or other such compounds on Si or Ge": "an error in a change of 0.36 eV, against a bar of 0.40 and 0.26 for predicting no change"}}, "notes": ["every interface is clean and at 0 K; the search lets the outer 3 to 4 Å of each crystal mix, which for a reactive metal can take up most or all of the contact, as that may be only 11 Å thick", "the search is short and can miss the lowest arrangement, and the barriers have no image lowering or band bending", "the k-mesh is shifted to leave out the zone's centre, so states at a band's very edge aren't sampled; a negative barrier means that the Fermi level lies in the band, and its size is rough", "VASP supplied the band edges' small steps from the k-mesh to the true extrema, and the spin–orbit shift", "the two mixed elements' chemical potentials differ as the energies of formation of CdTe and ZnTe do, or as nearly as the contact allows", "CdZnTe₂ is an ordered crystal, which stands for the alloy with equal parts", "a parent compound's calculated gap is 0.2 to 0.4 eV too narrow, so this crystal's is probably narrower than the real alloy's"], "electron_barrier_eV": 0.63, "hole_barrier_eV": 0.85, "hse06_band_gap_eV": 1.48, "interface_energy_J_per_m2": 2.32, "interface_energy_with_no_reservoir_J_per_m2": 2.36, "values_are": "means over the cells", "cells_without_a_result": 0, "barrier_standard_error_eV": 0.19, "barrier_standard_error_is": "from the difference between a cell's two interfaces", "chemical_potentials_against_the_elements_eV": {"Cd": -0.56, "Zn": -0.56, "Te": -0.56, "Os": 0.0}, "cells": [{"contact_face": "(10-10)", "contact_strains_percent": [-0.2, -3.4], "area_angstrom2": 114.0, "formula": "Cd28Os118Te57Zn28", "electron_barrier_eV": 0.54, "hole_barrier_eV": 0.93, "interface_energy_J_per_m2": 2.49, "rough_electron_barriers_at_the_semiconductors_upper_and_lower_faces_from_the_field_in_its_middle_eV": [0.42, 0.67], "k_mesh": [4, 2, 1], "largest_force_eV_per_angstrom": 0.074, "relaxation_settled": true, "thickest_mixed_layer_angstrom": 0.0, "contact_atoms": 118, "contact_atoms_over_3.6_angstrom_from_the_semiconductors": 76, "structure_from_the_learned_potential": {"lattice_angstrom": [[-8.936, 0.0, 0.0], [-4.468, -12.753, 0.0], [1.022, -2.916, 45.855]], "species": ["Os", "Os", "Os", "Os", "Os", "Os", "Os", "Os", "Os", "Os", "Os", "Os", "Os", "Os", "Os", "Os", "Os", "Os", "Os", "Os", "Os", "Os", "Os", "Os", "Os", "Os", "Os", "Os", "Os", "Os", "Os", "Os", "Os", "Os", "Os", "Os", "Os", "Os", "Os", "Os", "Zn", "Te", "Te", "Cd", "Cd", "Cd", "Cd", "Te", "Te", "Te", "Te", "Te", "Te", "Zn", "Zn", "Zn", "Te", "Cd", "Cd", "Te", "Te", "Te", "Cd", "Cd", "Zn", "Te", "Zn", "Te", "Zn", "Te", "Zn", "Te", "Te", "Cd", "Te", "Cd", "Te", "Cd", "Te", "Cd", "Zn", "Te", "Zn", "Te", "Zn", "Te", "Zn", "Te", "Te", "Cd", "Te", "Cd", "Te", "Cd", "Te", "Cd", "Zn", "Te", "Zn", "Te", "Zn", "Te", "Zn", "Te", "Te", "Cd", "Te", "Cd", "Te", "Cd", "Te", "Cd", "Zn", "Te", "Zn", "Te", "Zn", "Te", "Zn", "Te", "Te", "Cd", "Te", "Cd", "Te", "Cd", "Te", "Cd", "Zn", "Zn", "Zn", "Te", "Te", "Zn", "Te", "Te", "Cd", "Cd", "Cd", "Te", "Cd", "Te", "Te", "Te", "Te", "Te", "Te", "Zn", "Te", "Te", "Zn", "Zn", "Zn", "Os", "Os", "Os", "Os", "Os", "Os", "Os", "Os", "Os", "Os", "Os", "Os", "Os", "Os", "Os", "Os", "Os", "Os", "Os", "Os", "Os", "Os", "Os", "Os", "Os", "Os", "Os", "Os", "Os", "Os", "Os", "Os", "Os", "Os", "Os", "Os", "Os", "Os", "Os", "Os", "Os", "Os", "Os", "Os", "Os", "Os", "Os", "Os", "Os", "Os", "Os", "Os", "Os", "Os", "Os", "Os", "Os", "Os", "Os", "Os", "Os", "Os", "Os", "Os", "Os", "Os", "Os", "Os", "Os", "Os", "Os", "Os", "Os", "Os", "Os", "Os", "Os", "Os"], "cartesian_positions_angstrom": [[-9.474, -12.648, -19.783], [-8.135, -3.72, -19.777], [-10.367, -10.095, -19.78], [-7.238, -6.279, -19.779], [-6.348, -8.821, -19.776], [-11.264, -7.549, -19.778], [-5.453, -11.385, -19.776], [-4.116, -2.447, -19.769], [-3.222, -4.997, -19.771], [-9.026, -1.178, -19.762], [-9.698, -5.634, -18.992], [-11.928, -12.02, -18.985], [-3.889, -9.47, -18.984], [-5.677, -4.366, -18.977], [-1.652, -3.083, -18.966], [-2.557, -0.54, -18.963], [-7.914, -10.735, -18.963], [-6.569, -1.812, -18.958], [-4.78, -6.913, -18.957], [-8.809, -8.184, -18.959], [-3.658, -3.747, -17.447], [-5.905, -10.086, -17.441], [-4.568, -1.147, -17.429], [-7.667, -5.011, -17.428], [-9.932, -11.352, -17.422], [-6.804, -7.552, -17.419], [-5.03, -12.634, -17.41], [-10.815, -8.816, -17.413], [-8.574, -2.461, -17.408], [-2.762, -6.297, -17.398], [-12.393, -10.739, -16.678], [-10.112, -4.396, -16.668], [-7.483, -11.969, -16.629], [-9.238, -6.894, -16.609], [-6.079, -3.099, -16.608], [-7.041, -0.497, -16.61], [-5.225, -5.661, -16.572], [-2.127, -1.814, -16.56], [-4.315, -8.218, -16.559], [-8.364, -9.447, -16.566], [-9.838, -11.905, -14.921], [-8.964, -1.378, -14.882], [-4.319, -1.825, -14.83], [-3.15, -4.828, -14.771], [-6.055, -10.19, -14.73], [-7.775, -4.449, -14.732], [-11.683, -9.203, -14.409], [-5.35, -7.176, -14.326], [-9.097, -8.038, -14.235], [-11.121, -11.281, -12.549], [-6.757, -11.398, -12.404], [-2.239, -4.853, -12.159], [-6.87, -4.731, -12.092], [-4.458, -12.483, -12.024], [-8.95, -6.352, -11.967], [-4.548, -6.141, -11.925], [-4.504, -1.237, -10.185], [-6.638, -9.69, -10.163], [-11.113, -9.658, -10.126], [-8.962, -1.41, -10.007], [-4.448, -7.908, -10.008], [-8.888, -7.954, -9.936], [-2.393, -2.981, -9.931], [-6.616, -2.954, -9.831], [-8.928, -6.369, -7.781], [-11.179, -11.284, -7.832], [-4.442, -6.386, -7.792], [-6.73, -11.271, -7.822], [-4.477, -0.051, -7.849], [-6.686, -4.925, -7.822], [-8.966, 0.052, -7.775], [-2.225, -4.899, -7.852], [-8.936, -7.841, -5.585], [-11.169, -9.564, -5.585], [-4.468, -7.841, -5.585], [-6.702, -9.564, -5.585], [-4.468, -1.464, -5.585], [-6.702, -3.188, -5.585], [-8.936, -1.464, -5.585], [-2.234, -3.188, -5.585], [-8.936, -6.376, -3.351], [-11.169, -11.288, -3.351], [-4.468, -6.376, -3.351], [-6.702, -11.288, -3.351], [-4.468, 0.0, -3.351], [-6.702, -4.912, -3.351], [-8.936, 0.0, -3.351], [-2.234, -4.912, -3.351], [-8.936, -7.841, -1.117], [-11.169, -9.564, -1.117], [-4.468, -7.841, -1.117], [-6.702, -9.564, -1.117], [-4.468, -1.464, -1.117], [-6.702, -3.188, -1.117], [-8.936, -1.464, -1.117], [-2.234, -3.188, -1.117], [-8.936, -6.376, 1.117], [-11.169, -11.288, 1.117], [-4.468, -6.376, 1.117], [-6.702, -11.288, 1.117], [-4.468, 0.0, 1.117], [-6.702, -4.912, 1.117], [-8.936, 0.0, 1.117], [-2.234, -4.912, 1.117], [-8.936, -7.841, 3.351], [-11.169, -9.564, 3.351], [-4.468, -7.841, 3.351], [-6.702, -9.564, 3.351], [-4.468, -1.464, 3.351], [-6.702, -3.188, 3.351], [-8.936, -1.464, 3.351], [-2.234, -3.188, 3.351], [-8.936, -6.376, 5.585], [-11.169, -11.288, 5.585], [-4.468, -6.376, 5.585], [-6.702, -11.288, 5.585], [-4.468, 0.0, 5.585], [-6.702, -4.912, 5.585], [-8.936, 0.0, 5.585], [-2.234, -4.912, 5.585], [-8.942, -7.883, 7.816], [-11.176, -9.611, 7.844], [-4.459, -7.846, 7.811], [-6.69, -9.588, 7.826], [-4.469, -1.478, 7.791], [-6.721, -3.17, 7.782], [-8.931, -1.44, 7.822], [-2.206, -3.165, 7.78], [-4.416, -6.214, 9.892], [-8.932, -6.422, 10.016], [-4.462, -0.08, 10.046], [-6.742, -4.938, 10.011], [-6.711, -11.32, 10.065], [-8.946, -0.054, 10.091], [-11.177, -11.327, 10.104], [-2.151, -4.879, 10.044], [-6.819, -3.037, 12.037], [-2.151, -2.97, 12.1], [-11.307, -9.439, 12.146], [-4.48, -7.573, 12.158], [-6.663, -9.568, 12.234], [-4.513, -1.54, 12.213], [-8.944, -7.91, 12.341], [-8.921, -1.292, 12.412], [-4.923, -10.203, 14.41], [-6.295, -4.861, 14.673], [-10.997, -12.194, 14.717], [-3.964, -7.1, 14.725], [-10.213, -4.354, 14.783], [-7.289, -12.727, 14.888], [-9.04, -7.627, 14.946], [-8.843, -1.543, 16.398], [-4.036, -2.813, 16.43], [-8.053, -4.092, 16.484], [-7.118, -6.65, 16.504], [-3.042, -5.394, 16.511], [-5.386, -11.743, 16.521], [-6.196, -9.174, 16.522], [-10.23, -10.441, 16.537], [-4.872, -0.271, 16.551], [-11.136, -7.924, 16.56], [-11.835, -12.406, 17.272], [-5.533, -4.684, 17.271], [-1.562, -3.344, 17.301], [-7.795, -11.064, 17.298], [-2.385, -1.016, 17.316], [-4.658, -7.272, 17.315], [-8.652, -8.571, 17.328], [-3.745, -9.828, 17.328], [-9.555, -6.039, 17.338], [-6.451, -2.184, 17.36], [-9.811, -11.738, 18.84], [-7.54, -5.364, 18.84], [-5.782, -10.46, 18.856], [-2.644, -6.648, 18.88], [-3.522, -4.096, 18.883], [-8.465, -2.818, 18.889], [-6.662, -7.913, 18.893], [-0.428, -0.266, 18.894], [-10.681, -9.188, 18.897], [-4.422, -1.54, 18.901], [-5.978, -3.455, 19.663], [-6.907, -0.904, 19.665], [-12.251, -11.102, 19.664], [-4.211, -8.558, 19.674], [-9.117, -7.27, 19.678], [-5.105, -6.002, 19.669], [-10.005, -4.738, 19.673], [-8.23, -9.836, 19.681], [-7.346, -12.373, 19.674], [-1.974, -2.187, 19.714], [-8.896, -1.54, 21.291], [-4.883, -0.27, 21.254], [-5.323, -11.747, 21.253], [-8.002, -4.084, 21.253], [-3.987, -2.82, 21.291], [-11.132, -7.913, 21.278], [-7.112, -6.637, 21.274], [-3.094, -5.36, 21.255], [-10.242, -10.466, 21.273], [-6.219, -9.192, 21.277], [-1.526, -3.457, 22.091], [-6.442, -2.179, 22.084], [-2.423, -0.899, 22.086], [-9.569, -5.998, 22.08], [-5.551, -4.731, 22.085], [-3.763, -9.832, 22.078], [-8.675, -8.554, 22.086], [-4.653, -7.276, 22.081], [-11.802, -12.378, 22.082], [-7.783, -11.11, 22.076], [-8.452, -2.818, 23.674], [-4.433, -1.536, 23.671], [-0.412, -0.261, 23.674], [-7.561, -5.363, 23.672], [-3.538, -4.091, 23.675], [-10.686, -9.193, 23.67], [-6.664, -7.916, 23.672], [-2.645, -6.639, 23.673], [-9.792, -11.741, 23.67], [-5.772, -10.467, 23.665], [-10.016, -4.728, 24.492], [-5.997, -3.454, 24.484], [-1.973, -2.177, 24.482], [-9.124, -7.276, 24.479], [-5.102, -6.002, 24.483], [-12.251, -11.103, 24.482], [-8.228, -9.831, 24.483], [-4.206, -8.555, 24.482], [-6.889, -0.903, 24.477], [-7.335, -12.378, 24.482]]}, "structure_relaxed_in_r2scan": {"lattice_angstrom": [[-8.936, 0.0, 0.0], [-4.468, -12.753, 0.0], [1.025, -2.899, 45.9]], "species": ["Os", "Os", "Os", "Os", "Os", "Os", "Os", "Os", "Os", "Os", "Os", "Os", "Os", "Os", "Os", "Os", "Os", "Os", "Os", "Os", "Os", "Os", "Os", "Os", "Os", "Os", "Os", "Os", "Os", "Os", "Os", "Os", "Os", "Os", "Os", "Os", "Os", "Os", "Os", "Os", "Zn", "Te", "Te", "Cd", "Cd", "Cd", "Cd", "Te", "Te", "Te", "Te", "Te", "Te", "Zn", "Zn", "Zn", "Te", "Cd", "Cd", "Te", "Te", "Te", "Cd", "Cd", "Zn", "Te", "Zn", "Te", "Zn", "Te", "Zn", "Te", "Te", "Cd", "Te", "Cd", "Te", "Cd", "Te", "Cd", "Zn", "Te", "Zn", "Te", "Zn", "Te", "Zn", "Te", "Te", "Cd", "Te", "Cd", "Te", "Cd", "Te", "Cd", "Zn", "Te", "Zn", "Te", "Zn", "Te", "Zn", "Te", "Te", "Cd", "Te", "Cd", "Te", "Cd", "Te", "Cd", "Zn", "Te", "Zn", "Te", "Zn", "Te", "Zn", "Te", "Te", "Cd", "Te", "Cd", "Te", "Cd", "Te", "Cd", "Zn", "Zn", "Zn", "Te", "Te", "Zn", "Te", "Te", "Cd", "Cd", "Cd", "Te", "Cd", "Te", "Te", "Te", "Te", "Te", "Te", "Zn", "Te", "Te", "Zn", "Zn", "Zn", "Os", "Os", "Os", "Os", "Os", "Os", "Os", "Os", "Os", "Os", "Os", "Os", "Os", "Os", "Os", "Os", "Os", "Os", "Os", "Os", "Os", "Os", "Os", "Os", "Os", "Os", "Os", "Os", "Os", "Os", "Os", "Os", "Os", "Os", "Os", "Os", "Os", "Os", "Os", "Os", "Os", "Os", "Os", "Os", "Os", "Os", "Os", "Os", "Os", "Os", "Os", "Os", "Os", "Os", "Os", "Os", "Os", "Os", "Os", "Os", "Os", "Os", "Os", "Os", "Os", "Os", "Os", "Os", "Os", "Os", "Os", "Os", "Os", "Os", "Os", "Os", "Os", "Os"], "cartesian_positions_angstrom": [[-9.48, -12.66, -19.81], [-8.143, -3.738, -19.807], [-10.375, -10.106, -19.802], [-7.243, -6.302, -19.784], [-6.358, -8.831, -19.784], [-11.278, -7.564, -19.785], [-5.456, -11.395, -19.809], [-4.114, -2.464, -19.797], [-3.241, -5.014, -19.788], [-9.031, -1.195, -19.779], [-9.7, -5.65, -19.027], [-11.939, -12.033, -18.997], [-3.899, -9.486, -19.008], [-5.686, -4.375, -19.006], [-1.657, -3.106, -19.0], [-2.553, -0.55, -18.991], [-7.916, -10.754, -18.993], [-6.572, -1.835, -18.986], [-4.792, -6.936, -18.967], [-8.824, -8.199, -18.98], [-3.667, -3.778, -17.477], [-5.912, -10.146, -17.452], [-4.559, -1.18, -17.474], [-7.672, -5.03, -17.462], [-9.924, -11.377, -17.466], [-6.82, -7.579, -17.431], [-5.029, -12.667, -17.43], [-10.842, -8.852, -17.425], [-8.582, -2.474, -17.436], [-2.756, -6.31, -17.406], [-12.387, -10.755, -16.682], [-10.107, -4.399, -16.7], [-7.509, -11.993, -16.629], [-9.282, -6.902, -16.623], [-6.09, -3.107, -16.625], [-7.018, -0.523, -16.642], [-5.26, -5.67, -16.592], [-2.135, -1.858, -16.585], [-4.352, -8.236, -16.608], [-8.362, -9.474, -16.601], [-9.894, -11.848, -14.97], [-9.012, -1.17, -14.946], [-4.353, -1.763, -14.872], [-3.142, -4.732, -14.811], [-6.1, -10.194, -14.745], [-7.721, -4.552, -14.779], [-11.615, -9.161, -14.48], [-5.208, -7.14, -14.34], [-8.912, -8.033, -14.265], [-11.068, -11.2, -12.52], [-6.731, -11.393, -12.367], [-2.272, -4.861, -12.16], [-6.893, -4.736, -12.088], [-4.397, -12.362, -11.974], [-8.979, -6.339, -11.95], [-4.576, -6.114, -11.855], [-4.496, -1.247, -10.188], [-6.656, -9.681, -10.16], [-11.13, -9.644, -10.111], [-8.942, -1.386, -10.012], [-4.464, -7.912, -9.969], [-8.904, -7.952, -9.923], [-2.363, -2.964, -9.958], [-6.62, -2.946, -9.826], [-8.936, -6.355, -7.785], [-11.172, -11.289, -7.819], [-4.44, -6.368, -7.788], [-6.734, -11.274, -7.812], [-4.473, -0.063, -7.862], [-6.687, -4.917, -7.816], [-8.966, 0.058, -7.779], [-2.222, -4.879, -7.856], [-8.936, -7.841, -5.585], [-11.169, -9.564, -5.585], [-4.468, -7.841, -5.585], [-6.702, -9.564, -5.585], [-4.468, -1.464, -5.585], [-6.702, -3.188, -5.585], [-8.936, -1.464, -5.585], [-2.234, -3.188, -5.585], [-8.936, -6.376, -3.351], [-11.169, -11.288, -3.351], [-4.468, -6.376, -3.351], [-6.702, -11.288, -3.351], [-4.468, 0.0, -3.351], [-6.702, -4.912, -3.351], [-8.936, 0.0, -3.351], [-2.234, -4.912, -3.351], [-8.936, -7.841, -1.117], [-11.169, -9.564, -1.117], [-4.468, -7.841, -1.117], [-6.702, -9.564, -1.117], [-4.468, -1.464, -1.117], [-6.702, -3.188, -1.117], [-8.936, -1.464, -1.117], [-2.234, -3.188, -1.117], [-8.936, -6.376, 1.117], [-11.169, -11.288, 1.117], [-4.468, -6.376, 1.117], [-6.702, -11.288, 1.117], [-4.468, 0.0, 1.117], [-6.702, -4.912, 1.117], [-8.936, 0.0, 1.117], [-2.234, -4.912, 1.117], [-8.936, -7.841, 3.351], [-11.169, -9.564, 3.351], [-4.468, -7.841, 3.351], [-6.702, -9.564, 3.351], [-4.468, -1.464, 3.351], [-6.702, -3.188, 3.351], [-8.936, -1.464, 3.351], [-2.234, -3.188, 3.351], [-8.936, -6.376, 5.585], [-11.169, -11.288, 5.585], [-4.468, -6.376, 5.585], [-6.702, -11.288, 5.585], [-4.468, 0.0, 5.585], [-6.702, -4.912, 5.585], [-8.936, 0.0, 5.585], [-2.234, -4.912, 5.585], [-8.935, -7.891, 7.811], [-11.175, -9.611, 7.853], [-4.459, -7.852, 7.806], [-6.69, -9.601, 7.85], [-4.468, -1.482, 7.786], [-6.723, -3.174, 7.801], [-8.929, -1.44, 7.814], [-2.205, -3.165, 7.792], [-4.416, -6.225, 9.901], [-8.915, -6.443, 10.028], [-4.445, -0.101, 10.063], [-6.735, -4.935, 10.023], [-6.706, -11.323, 10.089], [-8.95, -0.064, 10.101], [-11.167, -11.35, 10.092], [-2.139, -4.9, 10.03], [-6.798, -3.035, 12.061], [-2.148, -2.973, 12.051], [-11.297, -9.376, 12.043], [-4.487, -7.58, 12.156], [-6.676, -9.564, 12.288], [-4.491, -1.541, 12.234], [-8.94, -7.902, 12.346], [-8.92, -1.31, 12.402], [-4.92, -10.194, 14.442], [-6.253, -4.901, 14.677], [-11.006, -12.175, 14.698], [-3.898, -7.1, 14.718], [-10.227, -4.274, 14.807], [-7.279, -12.686, 14.907], [-9.035, -7.615, 14.969], [-8.831, -1.527, 16.346], [-4.062, -2.808, 16.376], [-8.033, -4.075, 16.478], [-7.114, -6.646, 16.492], [-3.04, -5.397, 16.506], [-5.383, -11.74, 16.557], [-6.239, -9.184, 16.511], [-10.26, -10.419, 16.52], [-4.887, -0.274, 16.546], [-11.126, -7.917, 16.561], [-11.81, -12.412, 17.273], [-5.549, -4.675, 17.273], [-1.562, -3.326, 17.288], [-7.812, -11.072, 17.314], [-2.398, -1.03, 17.32], [-4.657, -7.288, 17.318], [-8.652, -8.583, 17.341], [-3.751, -9.812, 17.324], [-9.548, -6.044, 17.316], [-6.457, -2.176, 17.387], [-9.811, -11.736, 18.857], [-7.546, -5.356, 18.832], [-5.782, -10.47, 18.847], [-2.665, -6.633, 18.876], [-3.522, -4.084, 18.896], [-8.482, -2.803, 18.904], [-6.667, -7.904, 18.893], [-0.426, -0.27, 18.903], [-10.686, -9.192, 18.911], [-4.416, -1.542, 18.92], [-5.979, -3.445, 19.652], [-6.916, -0.908, 19.67], [-12.263, -11.101, 19.656], [-4.219, -8.56, 19.662], [-9.127, -7.25, 19.667], [-5.108, -5.995, 19.66], [-9.991, -4.741, 19.649], [-8.24, -9.83, 19.678], [-7.37, -12.359, 19.671], [-1.977, -2.177, 19.721], [-8.905, -1.538, 21.302], [-4.892, -0.268, 21.271], [-5.33, -11.746, 21.262], [-8.001, -4.084, 21.266], [-3.99, -2.817, 21.295], [-11.142, -7.912, 21.279], [-7.113, -6.639, 21.279], [-3.091, -5.358, 21.263], [-10.251, -10.464, 21.281], [-6.223, -9.187, 21.284], [-1.531, -3.453, 22.109], [-6.448, -2.177, 22.104], [-2.429, -0.897, 22.106], [-9.573, -5.995, 22.09], [-5.554, -4.73, 22.099], [-3.772, -9.83, 22.091], [-8.683, -8.551, 22.1], [-4.654, -7.274, 22.099], [-11.805, -12.375, 22.102], [-7.785, -11.108, 22.086], [-8.453, -2.819, 23.684], [-4.44, -1.535, 23.679], [-0.417, -0.258, 23.684], [-7.565, -5.365, 23.678], [-3.542, -4.092, 23.684], [-10.697, -9.191, 23.675], [-6.671, -7.914, 23.671], [-2.647, -6.637, 23.683], [-9.795, -11.735, 23.682], [-5.777, -10.466, 23.674], [-10.017, -4.727, 24.49], [-5.998, -3.455, 24.49], [-1.978, -2.177, 24.487], [-9.134, -7.276, 24.486], [-5.106, -6.001, 24.484], [-12.259, -11.099, 24.5], [-8.234, -9.825, 24.498], [-4.215, -8.55, 24.494], [-6.892, -0.902, 24.481], [-7.342, -12.375, 24.495]]}}, {"contact_face": "(0001)", "contact_strains_percent": [2.9, -5.2], "area_angstrom2": 114.0, "formula": "Cd24Os144Te53Zn28", "electron_barrier_eV": 0.71, "hole_barrier_eV": 0.77, "interface_energy_J_per_m2": 2.15, "rough_electron_barriers_at_the_semiconductors_upper_and_lower_faces_from_the_field_in_its_middle_eV": [1.07, 0.34], "depth_of_the_deepest_atom_whose_bonding_differs_from_the_bulks_angstrom": 4.3, "k_mesh": [4, 2, 1], "largest_force_eV_per_angstrom": 0.113, "relaxation_settled": true, "thickest_mixed_layer_angstrom": 0.0, "contact_atoms": 144, "contact_atoms_over_3.6_angstrom_from_the_semiconductors": 108, "structure_from_the_learned_potential": {"lattice_angstrom": [[4.468, 6.376, 0.0], [-13.403, 6.376, 0.0], [0.305, -3.76, 46.381]], "species": ["Os", "Os", "Os", "Os", "Os", "Os", "Os", "Os", "Os", "Os", "Os", "Os", "Os", "Os", "Os", "Os", "Os", "Os", "Os", "Os", "Os", "Os", "Os", "Os", "Os", "Os", "Os", "Os", "Os", "Os", "Os", "Os", "Os", "Os", "Os", "Os", "Te", "Zn", "Zn", "Zn", "Zn", "Te", "Te", "Te", "Te", "Cd", "Cd", "Te", "Te", "Te", "Cd", "Te", "Cd", "Zn", "Te", "Zn", "Te", "Zn", "Te", "Zn", "Te", "Te", "Cd", "Te", "Cd", "Te", "Cd", "Te", "Cd", "Zn", "Te", "Zn", "Te", "Zn", "Te", "Zn", "Te", "Te", "Cd", "Te", "Cd", "Te", "Cd", "Te", "Cd", "Zn", "Te", "Zn", "Te", "Zn", "Te", "Zn", "Te", "Te", "Cd", "Te", "Cd", "Te", "Cd", "Te", "Cd", "Zn", "Te", "Zn", "Te", "Zn", "Te", "Zn", "Te", "Te", "Cd", "Te", "Cd", "Te", "Cd", "Te", "Cd", "Zn", "Zn", "Zn", "Te", "Te", "Zn", "Te", "Te", "Cd", "Cd", "Te", "Te", "Te", "Te", "Cd", "Cd", "Te", "Zn", "Te", "Te", "Te", "Zn", "Zn", "Zn", "Os", "Os", "Os", "Os", "Os", "Os", "Os", "Os", "Os", "Os", "Os", "Os", "Os", "Os", "Os", "Os", "Os", "Os", "Os", "Os", "Os", "Os", "Os", "Os", "Os", "Os", "Os", "Os", "Os", "Os", "Os", "Os", "Os", "Os", "Os", "Os", "Os", "Os", "Os", "Os", "Os", "Os", "Os", "Os", "Os", "Os", "Os", "Os", "Os", "Os", "Os", "Os", "Os", "Os", "Os", "Os", "Os", "Os", "Os", "Os", "Os", "Os", "Os", "Os", "Os", "Os", "Os", "Os", "Os", "Os", "Os", "Os", "Os", "Os", "Os", "Os", "Os", "Os", "Os", "Os", "Os", "Os", "Os", "Os", "Os", "Os", "Os", "Os", "Os", "Os", "Os", "Os", "Os", "Os", "Os", "Os", "Os", "Os", "Os", "Os", "Os", "Os", "Os", "Os", "Os", "Os", "Os", "Os"], "cartesian_positions_angstrom": [[-9.057, 7.464, -16.69], [-5.089, 4.631, -16.676], [-7.547, 9.578, -16.686], [0.388, 3.928, -16.678], [-10.284, 9.95, -16.684], [-10.548, 5.341, -16.682], [-6.313, 7.092, -16.678], [-0.868, 6.399, -16.66], [-11.768, 7.81, -16.673], [-8.817, 12.064, -16.67], [-2.103, 8.881, -16.65], [-3.596, 6.755, -16.651], [-4.811, 9.22, -16.657], [-2.35, 4.255, -16.651], [-7.833, 4.99, -16.659], [1.873, 6.048, -16.648], [-1.113, 1.801, -16.636], [-3.816, 2.144, -16.628], [-7.594, 7.991, -14.6], [-6.08, 10.153, -14.589], [0.399, 2.373, -14.578], [-10.337, 8.386, -14.582], [-11.827, 6.26, -14.578], [-5.098, 3.062, -14.555], [-0.881, 4.843, -14.558], [-3.648, 5.192, -14.553], [-4.885, 7.655, -14.544], [-2.18, 7.331, -14.533], [0.553, 6.941, -14.521], [-8.801, 10.476, -14.531], [1.849, 4.472, -14.524], [-6.369, 5.538, -14.524], [3.328, 6.603, -14.511], [-3.37, 9.779, -14.514], [-9.166, 5.955, -14.526], [-2.365, 2.722, -14.336], [-7.418, 9.434, -12.436], [-7.824, 5.256, -12.401], [3.405, 4.952, -12.377], [0.698, 5.274, -12.384], [-5.175, 5.822, -12.335], [-4.117, 2.036, -12.321], [-0.753, 1.705, -12.316], [-10.591, 6.997, -12.302], [-3.396, 8.272, -12.271], [-2.218, 4.896, -12.066], [-11.286, 9.289, -10.172], [-4.363, 4.987, -10.002], [-0.085, 4.773, -9.965], [-8.693, 4.927, -9.883], [-6.488, 3.146, -9.82], [-9.221, 11.282, -9.819], [-6.707, 10.004, -9.644], [-8.923, 6.48, -7.72], [-6.663, 7.884, -7.837], [-4.429, 6.418, -7.753], [-2.139, 7.737, -7.75], [-13.665, 6.548, -7.653], [-11.242, 7.764, -7.821], [0.222, 6.416, -7.766], [-2.291, 1.732, -8.022], [-8.936, 4.912, -5.585], [-6.702, 9.564, -5.585], [-4.468, 4.912, -5.585], [-6.702, 3.188, -5.585], [-8.936, 11.288, -5.585], [2.234, 3.188, -5.585], [0.0, 4.912, -5.585], [-2.234, 3.188, -5.585], [-8.936, 6.376, -3.351], [-6.702, 7.841, -3.351], [-4.468, 6.376, -3.351], [-2.234, 7.841, -3.351], [-13.403, 6.376, -3.351], [-11.169, 7.841, -3.351], [0.0, 6.376, -3.351], [-2.234, 1.464, -3.351], [-8.936, 4.912, -1.117], [-6.702, 9.564, -1.117], [-4.468, 4.912, -1.117], [-6.702, 3.188, -1.117], [-8.936, 11.288, -1.117], [2.234, 3.188, -1.117], [0.0, 4.912, -1.117], [-2.234, 3.188, -1.117], [-8.936, 6.376, 1.117], [-6.702, 7.841, 1.117], [-4.468, 6.376, 1.117], [-2.234, 7.841, 1.117], [-13.403, 6.376, 1.117], [-11.169, 7.841, 1.117], [0.0, 6.376, 1.117], [-2.234, 1.464, 1.117], [-8.936, 4.912, 3.351], [-6.702, 9.564, 3.351], [-4.468, 4.912, 3.351], [-6.702, 3.188, 3.351], [-8.936, 11.288, 3.351], [2.234, 3.188, 3.351], [0.0, 4.912, 3.351], [-2.234, 3.188, 3.351], [-8.936, 6.376, 5.585], [-6.702, 7.841, 5.585], [-4.468, 6.376, 5.585], [-2.234, 7.841, 5.585], [-13.403, 6.376, 5.585], [-11.169, 7.841, 5.585], [0.0, 6.376, 5.585], [-2.234, 1.464, 5.585], [-8.916, 4.893, 7.781], [-6.76, 9.666, 7.718], [-4.426, 4.912, 7.82], [-6.655, 3.188, 7.807], [-9.015, 11.312, 7.814], [2.212, 3.085, 7.922], [0.002, 4.856, 7.761], [-2.209, 3.072, 7.934], [-9.098, 6.553, 9.838], [-0.082, 0.217, 9.932], [-4.422, 6.56, 9.894], [-2.061, 7.728, 9.978], [-6.743, 7.877, 9.933], [0.323, 6.206, 10.029], [-11.233, 7.943, 10.282], [-2.277, 1.609, 10.3], [-6.905, 9.972, 11.744], [-6.57, 3.348, 11.844], [-9.377, 11.17, 12.004], [-0.011, 4.42, 11.995], [-8.911, 4.901, 12.02], [-4.631, 5.345, 12.365], [1.947, 3.904, 14.093], [-0.476, 5.729, 14.284], [-1.949, 2.064, 14.387], [-9.239, 12.071, 14.406], [-11.276, 7.164, 14.437], [-1.869, 8.336, 14.448], [-7.129, 8.874, 14.485], [-3.26, 4.733, 14.513], [-8.599, 5.444, 14.515], [-5.887, 6.154, 14.525], [2.368, 6.906, 16.623], [-10.021, 6.2, 16.629], [-3.287, 2.998, 16.631], [-11.254, 8.725, 16.634], [-5.782, 7.98, 16.645], [-12.76, 6.556, 16.638], [-7.294, 5.828, 16.663], [-0.384, 7.3, 16.655], [-0.597, 2.694, 16.656], [-9.793, 10.815, 16.662], [-7.033, 10.452, 16.669], [-6.048, 3.394, 16.682], [0.893, 4.79, 16.682], [-8.545, 8.336, 16.678], [-1.857, 5.159, 16.687], [-3.119, 7.626, 16.691], [-4.555, 5.491, 16.702], [-4.308, 10.102, 16.706], [-0.645, 1.109, 18.743], [1.103, 7.829, 18.762], [-7.09, 8.898, 18.772], [-1.872, 3.582, 18.771], [-8.328, 11.382, 18.77], [-8.584, 6.772, 18.776], [-5.594, 11.025, 18.778], [-1.64, 8.2, 18.784], [-11.311, 7.135, 18.782], [-7.333, 4.295, 18.794], [-0.383, 5.716, 18.792], [2.354, 5.35, 18.788], [-9.82, 9.251, 18.788], [-5.85, 6.422, 18.802], [-4.593, 3.928, 18.8], [0.863, 3.228, 18.793], [-4.363, 8.538, 18.806], [-3.116, 6.067, 18.811], [-11.238, 8.669, 20.984], [-9.745, 10.795, 20.986], [0.925, 4.773, 20.985], [-1.802, 5.123, 20.987], [-4.538, 5.479, 20.992], [-12.733, 6.548, 20.973], [2.414, 6.899, 20.975], [-0.317, 7.255, 20.984], [-3.048, 7.609, 20.994], [-5.784, 7.964, 20.991], [-8.508, 8.316, 20.984], [-0.566, 2.644, 20.982], [-3.288, 2.994, 20.982], [-6.026, 3.354, 20.992], [-4.29, 10.088, 20.996], [-7.02, 10.441, 20.98], [-7.272, 5.838, 20.988], [-10.002, 6.192, 20.979], [0.863, 3.224, 23.161], [2.354, 5.35, 23.16], [-0.376, 5.704, 23.164], [-3.105, 6.056, 23.163], [-5.838, 6.412, 23.162], [-0.626, 1.099, 23.16], [1.114, 7.826, 23.162], [-1.616, 8.181, 23.164], [-4.35, 8.538, 23.163], [-7.082, 8.894, 23.16], [-9.81, 9.247, 23.16], [-1.864, 3.576, 23.163], [-4.592, 3.929, 23.161], [-7.326, 4.287, 23.161], [-5.592, 11.019, 23.158], [-8.32, 11.374, 23.157], [-8.571, 6.768, 23.158], [-11.302, 7.122, 23.16], [-11.238, 8.67, 25.343], [-9.747, 10.794, 25.34], [0.928, 4.769, 25.344], [-1.802, 5.124, 25.345], [-4.532, 5.476, 25.338], [-12.727, 6.543, 25.343], [2.416, 6.894, 25.342], [-0.312, 7.246, 25.348], [-3.046, 7.603, 25.338], [-5.778, 7.958, 25.337], [-8.511, 8.316, 25.337], [-0.564, 2.645, 25.345], [-3.291, 2.996, 25.343], [-6.022, 3.35, 25.338], [-4.288, 10.085, 25.335], [-7.02, 10.441, 25.337], [-7.264, 5.833, 25.336], [-9.997, 6.19, 25.335], [0.865, 3.225, 27.527], [2.358, 5.343, 27.53], [-0.368, 5.693, 27.529], [-3.104, 6.054, 27.518], [-5.827, 6.404, 27.509], [-0.63, 1.098, 27.521], [1.119, 7.824, 27.524], [-1.621, 8.177, 27.515], [-4.35, 8.536, 27.505], [-7.082, 8.89, 27.504], [-9.812, 9.252, 27.522], [-1.867, 3.578, 27.522], [-4.59, 3.926, 27.508], [-7.321, 4.28, 27.504], [-5.589, 11.018, 27.504], [-8.32, 11.369, 27.522], [-8.563, 6.765, 27.506], [-11.295, 7.124, 27.516]]}, "structure_relaxed_in_r2scan": {"lattice_angstrom": [[4.468, 6.376, 0.0], [-13.403, 6.376, 0.0], [0.26, -3.721, 46.389]], "species": ["Os", "Os", "Os", "Os", "Os", "Os", "Os", "Os", "Os", "Os", "Os", "Os", "Os", "Os", "Os", "Os", "Os", "Os", "Os", "Os", "Os", "Os", "Os", "Os", "Os", "Os", "Os", "Os", "Os", "Os", "Os", "Os", "Os", "Os", "Os", "Os", "Te", "Zn", "Zn", "Zn", "Zn", "Te", "Te", "Te", "Te", "Cd", "Cd", "Te", "Te", "Te", "Cd", "Te", "Cd", "Zn", "Te", "Zn", "Te", "Zn", "Te", "Zn", "Te", "Te", "Cd", "Te", "Cd", "Te", "Cd", "Te", "Cd", "Zn", "Te", "Zn", "Te", "Zn", "Te", "Zn", "Te", "Te", "Cd", "Te", "Cd", "Te", "Cd", "Te", "Cd", "Zn", "Te", "Zn", "Te", "Zn", "Te", "Zn", "Te", "Te", "Cd", "Te", "Cd", "Te", "Cd", "Te", "Cd", "Zn", "Te", "Zn", "Te", "Zn", "Te", "Zn", "Te", "Te", "Cd", "Te", "Cd", "Te", "Cd", "Te", "Cd", "Zn", "Zn", "Zn", "Te", "Te", "Zn", "Te", "Te", "Cd", "Cd", "Te", "Te", "Te", "Te", "Cd", "Cd", "Te", "Zn", "Te", "Te", "Te", "Zn", "Zn", "Zn", "Os", "Os", "Os", "Os", "Os", "Os", "Os", "Os", "Os", "Os", "Os", "Os", "Os", "Os", "Os", "Os", "Os", "Os", "Os", "Os", "Os", "Os", "Os", "Os", "Os", "Os", "Os", "Os", "Os", "Os", "Os", "Os", "Os", "Os", "Os", "Os", "Os", "Os", "Os", "Os", "Os", "Os", "Os", "Os", "Os", "Os", "Os", "Os", "Os", "Os", "Os", "Os", "Os", "Os", "Os", "Os", "Os", "Os", "Os", "Os", "Os", "Os", "Os", "Os", "Os", "Os", "Os", "Os", "Os", "Os", "Os", "Os", "Os", "Os", "Os", "Os", "Os", "Os", "Os", "Os", "Os", "Os", "Os", "Os", "Os", "Os", "Os", "Os", "Os", "Os", "Os", "Os", "Os", "Os", "Os", "Os", "Os", "Os", "Os", "Os", "Os", "Os", "Os", "Os", "Os", "Os", "Os", "Os"], "cartesian_positions_angstrom": [[-9.051, 7.445, -16.721], [-5.079, 4.606, -16.706], [-7.552, 9.561, -16.715], [0.391, 3.912, -16.705], [-10.286, 9.931, -16.719], [-10.536, 5.311, -16.716], [-6.313, 7.074, -16.711], [-0.857, 6.368, -16.701], [-11.769, 7.793, -16.715], [-8.806, 12.043, -16.705], [-2.093, 8.853, -16.682], [-3.586, 6.725, -16.689], [-4.821, 9.211, -16.683], [-2.347, 4.238, -16.681], [-7.81, 4.961, -16.711], [1.878, 6.034, -16.683], [-1.103, 1.779, -16.684], [-3.821, 2.122, -16.676], [-7.58, 7.984, -14.645], [-6.105, 10.132, -14.625], [0.387, 2.358, -14.627], [-10.344, 8.361, -14.636], [-11.802, 6.23, -14.636], [-5.09, 3.04, -14.603], [-0.867, 4.825, -14.594], [-3.64, 5.168, -14.585], [-4.867, 7.627, -14.597], [-2.166, 7.301, -14.58], [0.568, 6.928, -14.582], [-8.813, 10.466, -14.568], [1.856, 4.463, -14.563], [-6.363, 5.524, -14.578], [3.342, 6.589, -14.577], [-3.36, 9.761, -14.579], [-9.135, 5.914, -14.585], [-2.359, 2.696, -14.388], [-7.436, 9.412, -12.461], [-7.812, 5.21, -12.455], [3.351, 4.956, -12.436], [0.663, 5.242, -12.434], [-5.131, 5.754, -12.399], [-4.126, 2.01, -12.372], [-0.753, 1.72, -12.368], [-10.469, 6.908, -12.42], [-3.384, 8.251, -12.336], [-2.256, 4.866, -12.148], [-11.332, 9.701, -9.582], [-4.368, 4.957, -10.011], [-0.162, 4.9, -9.96], [-8.689, 4.913, -9.906], [-6.495, 3.16, -9.774], [-9.159, 11.41, -9.888], [-6.707, 10.022, -9.688], [-8.862, 6.444, -7.739], [-6.665, 7.914, -7.857], [-4.462, 6.402, -7.782], [-2.168, 7.729, -7.73], [-13.722, 6.551, -7.639], [-11.232, 7.683, -7.758], [0.216, 6.467, -7.742], [-2.296, 1.77, -8.023], [-8.936, 4.912, -5.585], [-6.702, 9.564, -5.585], [-4.468, 4.912, -5.585], [-6.702, 3.188, -5.585], [-8.936, 11.288, -5.585], [2.234, 3.188, -5.585], [0.0, 4.912, -5.585], [-2.234, 3.188, -5.585], [-8.936, 6.376, -3.351], [-6.702, 7.841, -3.351], [-4.468, 6.376, -3.351], [-2.234, 7.841, -3.351], [-13.403, 6.376, -3.351], [-11.169, 7.841, -3.351], [0.0, 6.376, -3.351], [-2.234, 1.464, -3.351], [-8.936, 4.912, -1.117], [-6.702, 9.564, -1.117], [-4.468, 4.912, -1.117], [-6.702, 3.188, -1.117], [-8.936, 11.288, -1.117], [2.234, 3.188, -1.117], [0.0, 4.912, -1.117], [-2.234, 3.188, -1.117], [-8.936, 6.376, 1.117], [-6.702, 7.841, 1.117], [-4.468, 6.376, 1.117], [-2.234, 7.841, 1.117], [-13.403, 6.376, 1.117], [-11.169, 7.841, 1.117], [0.0, 6.376, 1.117], [-2.234, 1.464, 1.117], [-8.936, 4.912, 3.351], [-6.702, 9.564, 3.351], [-4.468, 4.912, 3.351], [-6.702, 3.188, 3.351], [-8.936, 11.288, 3.351], [2.234, 3.188, 3.351], [0.0, 4.912, 3.351], [-2.234, 3.188, 3.351], [-8.936, 6.376, 5.585], [-6.702, 7.841, 5.585], [-4.468, 6.376, 5.585], [-2.234, 7.841, 5.585], [-13.403, 6.376, 5.585], [-11.169, 7.841, 5.585], [0.0, 6.376, 5.585], [-2.234, 1.464, 5.585], [-8.9, 4.877, 7.774], [-6.757, 9.66, 7.736], [-4.406, 4.908, 7.814], [-6.632, 3.176, 7.828], [-8.993, 11.329, 7.814], [2.238, 3.094, 7.922], [0.028, 4.861, 7.766], [-2.188, 3.079, 7.934], [-9.075, 6.531, 9.833], [-0.035, 0.24, 9.951], [-4.385, 6.562, 9.891], [-2.016, 7.712, 9.984], [-6.712, 7.843, 9.916], [0.407, 6.199, 10.047], [-11.184, 7.945, 10.265], [-2.231, 1.636, 10.302], [-6.827, 9.942, 11.71], [-6.517, 3.362, 11.824], [-9.286, 11.144, 11.976], [0.101, 4.393, 11.988], [-8.868, 4.891, 12.039], [-4.599, 5.337, 12.366], [2.006, 3.962, 14.178], [-0.531, 5.63, 14.293], [-2.009, 2.062, 14.46], [-9.021, 11.861, 14.427], [-11.227, 7.187, 14.448], [-1.828, 8.332, 14.471], [-7.097, 8.872, 14.495], [-3.316, 4.735, 14.573], [-8.602, 5.409, 14.548], [-5.841, 6.13, 14.552], [2.356, 6.916, 16.678], [-10.032, 6.2, 16.662], [-3.299, 3.008, 16.687], [-11.273, 8.716, 16.669], [-5.8, 7.979, 16.679], [-12.756, 6.553, 16.671], [-7.297, 5.824, 16.687], [-0.391, 7.281, 16.678], [-0.613, 2.688, 16.684], [-9.811, 10.829, 16.666], [-7.04, 10.446, 16.688], [-6.052, 3.387, 16.707], [0.881, 4.794, 16.698], [-8.536, 8.333, 16.702], [-1.854, 5.154, 16.709], [-3.102, 7.623, 16.713], [-4.577, 5.507, 16.728], [-4.313, 10.111, 16.728], [-0.633, 1.101, 18.771], [1.1, 7.829, 18.775], [-7.097, 8.896, 18.798], [-1.876, 3.583, 18.793], [-8.336, 11.378, 18.778], [-8.58, 6.768, 18.796], [-5.593, 11.015, 18.793], [-1.637, 8.193, 18.805], [-11.308, 7.132, 18.797], [-7.336, 4.287, 18.809], [-0.381, 5.704, 18.8], [2.353, 5.344, 18.811], [-9.821, 9.254, 18.791], [-5.843, 6.413, 18.825], [-4.602, 3.933, 18.826], [0.86, 3.231, 18.805], [-4.364, 8.542, 18.813], [-3.113, 6.054, 18.832], [-11.245, 8.667, 20.966], [-9.754, 10.793, 20.956], [0.914, 4.769, 20.963], [-1.81, 5.118, 20.977], [-4.546, 5.478, 20.978], [-12.742, 6.545, 20.963], [2.402, 6.9, 20.961], [-0.327, 7.251, 20.966], [-3.061, 7.611, 20.974], [-5.794, 7.964, 20.972], [-8.519, 8.314, 20.966], [-0.571, 2.641, 20.961], [-3.298, 2.992, 20.97], [-6.033, 3.35, 20.975], [-4.299, 10.084, 20.983], [-7.029, 10.437, 20.969], [-7.285, 5.834, 20.97], [-10.013, 6.19, 20.962], [0.858, 3.226, 23.159], [2.35, 5.35, 23.164], [-0.382, 5.704, 23.157], [-3.11, 6.056, 23.161], [-5.848, 6.414, 23.162], [-0.633, 1.102, 23.157], [1.104, 7.828, 23.162], [-1.624, 8.183, 23.167], [-4.358, 8.538, 23.167], [-7.089, 8.896, 23.161], [-9.819, 9.249, 23.15], [-1.871, 3.577, 23.164], [-4.6, 3.93, 23.164], [-7.331, 4.289, 23.158], [-5.599, 11.021, 23.157], [-8.33, 11.374, 23.154], [-8.578, 6.771, 23.159], [-11.309, 7.125, 23.165], [-11.274, 8.684, 25.34], [-9.783, 10.81, 25.32], [0.893, 4.785, 25.324], [-1.837, 5.137, 25.335], [-4.568, 5.493, 25.327], [-12.762, 6.558, 25.337], [2.38, 6.91, 25.33], [-0.353, 7.264, 25.339], [-3.082, 7.62, 25.328], [-5.814, 7.976, 25.327], [-8.546, 8.332, 25.332], [-0.599, 2.659, 25.331], [-3.328, 3.012, 25.336], [-6.059, 3.366, 25.331], [-4.324, 10.1, 25.329], [-7.055, 10.456, 25.329], [-7.303, 5.849, 25.32], [-10.035, 6.207, 25.324], [0.829, 3.241, 27.522], [2.328, 5.359, 27.537], [-0.4, 5.711, 27.529], [-3.134, 6.067, 27.526], [-5.861, 6.42, 27.511], [-0.664, 1.117, 27.523], [1.088, 7.838, 27.524], [-1.649, 8.194, 27.524], [-4.379, 8.549, 27.517], [-7.115, 8.909, 27.512], [-9.843, 9.268, 27.519], [-1.897, 3.59, 27.53], [-4.626, 3.944, 27.525], [-7.356, 4.3, 27.51], [-5.622, 11.036, 27.509], [-8.355, 11.388, 27.529], [-8.594, 6.781, 27.519], [-11.327, 7.141, 27.53]]}}], "run_times": ["structure search with the learned potential PET-MAD, 5 runs (227 to 249 atoms): 873 to 1,432 s each on 16 vCPUs (AMD EPYC, Intel Xeon).", "r²SCAN relaxation in our DFT code, 2 runs (231 to 249 atoms): 669 to 960 s each on 60 vCPUs (Intel Xeon).", "r²SCAN single point in our DFT code (231 atoms): 2,068 s on 60 vCPUs (Intel Xeon).", "r²SCAN single point in our DFT code (249 atoms): 384 s on 60 vCPUs (Intel Xeon)."]}